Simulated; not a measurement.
{"formula": "Ca2PdSi", "space_group": "R3m", "property": "Bader charges", "method": {"name": "r²SCAN+rVV10, with Bader's analysis of the density", "program": "our DFT code", "known_error": "In our tests on over 100 crystals, our DFT code's and VASP's mean charges of an element differed by 0.01 e in the median, and by about 0.3 e at most, in perchlorates, where our DFT code's match a calculation with all the electrons."}, "notes": ["Sites are numbered by element in the order of the structure's list, and are given only where an element's atoms differ by 0.05 e or more.", "A Bader charge is not an oxidation state: in a salt it's usually smaller, and in an alloy it also counts how the atoms share the space.", "Our own script averages the atoms' charges, and gives any maximum of the density on a bond between two like atoms of a non-metal or metalloid to those atoms.", "Electrons between the atoms, as in an electride, count as an atom's unless the density has a maximum there."], "values": {"mean_charges_e": {"Ca": 1.07, "Pd": -1.47, "Si": -0.66}, "charges_of_unlike_sites_e": {"Ca1": 1.02, "Ca2": 1.11}, "mean_basin_volumes_Å3": {"Ca": 27.3, "Pd": 30.4, "Si": 29.0}}, "structure": {"cell": {"a": 4.191, "c": 22.468}, "sites": [["Ca", "3a", 0, 0, 0], ["Ca", "3a", 0, 0, 0.1691], ["Pd", "3a", 0, 0, 0.4174], ["Si", "3a", 0, 0, 0.7516]], "relaxed_in": "r²SCAN+rVV10", "starting_structure": "a guess, made by putting other elements into a known structure and scaling its cell"}, "ground_state": {"method": "r²SCAN+rVV10", "program": "our DFT code", "energy_above_hull_meV_per_atom": 101, "magnetic_order": "none"}, "notes_on_the_results": {"notes": ["The remaining notes are on the crystal's structure and ground state.", "Another structure of this formula, one from Alexandria in space group P2_1/m, lies 39 meV per atom below the crystal."]}, "run_times": {"this_property": ["Our DFT code, r²SCAN+rVV10 single point with Bader charges (4 atoms, 2,048 k-points): 36 s on 4 vCPUs (Intel Xeon)."]}}